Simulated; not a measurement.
{"formula": "MoBr3", "space_group": "P6_3/mcm", "property": "phonon spectrum", "method": {"name": "harmonic phonons by finite displacements in r²SCAN+U+rVV10", "program": "The DFT code for the forces and phonopy 4.13 for the interpolation, with our own scripts for the force constants and sums", "known_error": "In our tests of r²SCAN on magnetic insulators, mostly with a U, the highest optical frequency at Γ, without any longitudinal shift, was typically 1% from the measured one and at worst 35% (17 crystals), and the entropy, which lacks the spins' part, up to 22% too low (4)."}, "notes": ["The force constants are from frozen waves at 6 distinct wavevectors, on a superlattice that is at least 13 Å across.", "The LO–TO splitting is from Born charges and ε∞ found by perturbation theory with PBEsol+U, on the crystal as relaxed in PBEsol+U, with a U of 4.38 eV on Mo, so the longitudinal modes and the highest frequency are less sure than the rest.", "The optical frequencies at Γ are without the shift of the longitudinal modes.", "The sums over the modes are given whether or not the crystal survives to each temperature, and leave out anharmonicity, thermal expansion and the spins' part.", "An instability between the calculated wavevectors could be missed, as could a weak one to a uniform strain.", "The Debye temperature is that of a Debye spectrum with the same mean frequency, and can lie far from the usual one, which rests on the sound waves.", "The dispersion's lines are in the reciprocal axes of the conventional cell, and run from Γ up to the wave that doubles the primitive cell. A point with * is interpolated, which is least sure for the lowest branches, and can make a real mode imaginary. At ζ = 0 the longitudinal modes have their shift for that direction.", "The remaining notes are on the crystal's structure and ground state.", "A real form can lie above another if it is made at high pressure or temperature. DFT can also misrank two forms, as r²SCAN puts rutile above anatase, and hcp Co above bcc.", "r²SCAN+U+rVV10 can choose the wrong magnetic order, or give one to a crystal that really has none."], "caution": "The crystal's structure or ground state is in some doubt; see the notes after the results.", "structure": {"cell": {"a": 6.557, "c": 6.422}, "sites": [["Mo", "2b", 0, 0, 0], ["Br", "6g", 0.3158, 0, 0.25]], "relaxed_in": "r²SCAN+U+rVV10 (U = 2.7 eV on Mo)", "starting_structure": "a calculated one from the Materials Project"}, "values": {"has_imaginary_modes": false, "highest_frequency_cm-1": 265, "optical_frequencies_at_gamma_cm-1": [51, 78, 78, 82, 86, 86, 103, 103, 120, 134, 134, 159, 179, 179, 189, 189, 198, 208, 251, 251, 259], "highest_longitudinal_frequency_at_gamma_cm-1": 261, "frequencies_at_zone_boundary_cm-1": {"M": [12, 31, 35, 44, 74, 83, 85, 87, 90, 96, 103, 120, 133, 134, 158, 178, 178, 189, 190, 197, 208, 253, 257, 265], "A": [35, 35, 35, 35, 69, 69, 83, 83, 102, 102, 102, 102, 152, 152, 152, 152, 182, 182, 230, 230, 230, 230, 254, 254], "L": [45, 45, 50, 50, 59, 59, 81, 81, 97, 97, 103, 103, 152, 152, 153, 153, 181, 181, 232, 232, 234, 234, 241, 241]}, "dispersion_cm-1": {"(ζ, 0, 0)": {"ζ = 0": [0, 0, 0, 51, 78, 78, 82, 86, 86, 103, 103, 120, 134, 134, 159, 179, 179, 189, 189, 198, 208, 251, 259, 261], "ζ = 1/8*": [4, 10, 17, 49, 77, 78, 83, 87, 87, 102, 103, 120, 134, 134, 159, 179, 179, 189, 189, 198, 208, 252, 258, 261], "ζ = 1/4*": [8, 19, 31, 44, 76, 80, 84, 87, 88, 100, 103, 120, 133, 134, 158, 178, 179, 189, 190, 197, 208, 253, 256, 263], "ζ = 3/8*": [11, 27, 39, 40, 75, 82, 85, 87, 89, 97, 103, 120, 133, 134, 158, 178, 178, 189, 190, 197, 208, 253, 256, 264], "ζ = 1/2": [12, 31, 35, 44, 74, 83, 85, 87, 90, 96, 103, 120, 133, 134, 158, 178, 178, 189, 190, 197, 208, 253, 257, 265]}, "(ζ, ζ, 0)": {"ζ = 0": [0, 0, 0, 51, 78, 78, 82, 86, 86, 103, 103, 120, 134, 134, 159, 179, 179, 189, 189, 198, 208, 251, 259, 261], "ζ = 1/6*": [9, 23, 34, 43, 75, 81, 84, 87, 88, 99, 103, 120, 133, 134, 158, 178, 179, 189, 190, 197, 208, 255, 255, 263], "ζ = 1/4*": [12, 31, 37, 41, 74, 84, 85, 88, 89, 98, 102, 120, 133, 133, 158, 178, 178, 190, 190, 197, 208, 253, 258, 263], "ζ = 1/3*": [12, 32, 39, 39, 73, 85, 85, 89, 89, 100, 100, 119, 133, 133, 158, 178, 178, 190, 190, 196, 208, 253, 261, 261], "ζ = 1/2": [12, 31, 35, 44, 74, 83, 85, 87, 90, 96, 103, 120, 133, 134, 158, 178, 178, 189, 190, 197, 208, 253, 257, 265]}, "(0, 0, ζ)": {"ζ = 0": [0, 0, 0, 51, 78, 78, 82, 86, 86, 103, 103, 120, 134, 134, 159, 179, 179, 189, 189, 198, 244, 251, 251, 259], "ζ = 1/8*": [5, 5, 23, 52, 71, 71, 81, 91, 91, 103, 103, 117, 136, 136, 162, 173, 173, 196, 196, 197, 245, 250, 250, 258], "ζ = 1/4": [12, 12, 45, 57, 60, 60, 79, 96, 96, 103, 103, 109, 140, 140, 166, 166, 167, 193, 207, 207, 246, 246, 248, 258], "ζ = 3/8*": [23, 23, 48, 48, 62, 65, 74, 98, 100, 100, 103, 103, 145, 145, 159, 159, 174, 188, 219, 219, 239, 239, 251, 256], "ζ = 1/2": [35, 35, 35, 35, 69, 69, 83, 83, 102, 102, 102, 102, 152, 152, 152, 152, 182, 182, 230, 230, 230, 230, 254, 254]}}, "density_of_states": {"bin_width_cm-1": 20, "percent_of_modes": [2, 7, 10, 10, 13, 9, 4, 7, 9, 7, 5, 6, 10, 1]}, "mean_frequency_cm-1": 134, "mean_frequency_by_element_cm-1": {"Mo": 175, "Br": 121}, "debye_temperature_of_the_mean_frequency_K": 258, "widest_gap_cm-1": 13, "branch_groups": [{"branches": 12, "range_cm-1": [0, 120], "kinetic_energy_percent": {"Br": 84, "Mo": 16}}, {"branches": 12, "range_cm-1": [133, 265], "kinetic_energy_percent": {"Br": 66, "Mo": 34}}], "zero_point_energy_meV_per_atom": 25.0, "vibrational_free_energy_meV_per_atom": {"50 K": 24, "100 K": 17, "200 K": -9, "298 K": -46, "600 K": -204, "1000 K": -472}, "vibrational_entropy_J_per_K_mol_atoms": {"50 K": 7.4, "100 K": 17.3, "200 K": 31.6, "298 K": 40.9, "600 K": 58.0, "1000 K": 70.6}, "isochoric_heat_capacity_J_per_K_mol_atoms": {"50 K": 10.5, "100 K": 18.0, "200 K": 22.7, "298 K": 23.9, "600 K": 24.7, "1000 K": 24.8}, "isochoric_specific_heat_at_298_K_J_per_g_K": 0.284, "mean_on_site_force_constant_N_per_m": {"Mo": 209, "Br": 88}, "rms_displacement_along_one_axis_at_298_K_Å": {"Mo": 0.139, "Br": 0.16}, "rms_displacement_along_one_axis_at_0_K_Å": {"Mo": 0.042, "Br": 0.051}, "rms_displacement_by_axis_at_298_K_Å": {"Mo": {"c": 0.145, "perpendicular to c": 0.135}, "Br": {"c": 0.165, "perpendicular to c": 0.158}}}, "measured": ["Measured on MoBr3 (phase not stated): heat capacity 105.4 J/(mol K), or 26.35 J/(K·mol of atoms) (298 K).", "Measured on MoBr3 (phase not stated): heat capacity 26.35 J/(K·mol of atoms) (298 K).", "Measured on MoBr3 (phase not stated): heat capacity 105.4 J/(mol K) (298 K).", "Measured on MoBr3 (phase not stated): standard entropy 175 J/(mol K) (298 K)."], "ground_state": {"method": "r²SCAN+U+rVV10", "program": "dft", "energy_above_hull_meV_per_atom": 31, "magnetic_order": "antiferromagnetic"}, "notes_on_the_results": {"notes": ["The zone's boundary is listed only where a wave doubles the cell. The softest mode there has 71% of its kinetic energy on Br and 29% on Mo, and moves the atoms mostly along c.", "The forces are those of its calculated antiferromagnetic order at 0 K.", "The remaining notes are on the crystal's structure and ground state.", "The crystal's relaxation moved far from the starting structure.", "The crystal lies 31 meV per atom above another structure of this formula, one built by analogy with a form of CrBr₃, in space group R-3.", "A U works against bonds between atoms of Mo or W, and favours moments in their place. In this crystal, atoms of Mo or W have moments, and their polyhedra share edges or faces. Not all such neighbours really bond. But if these do, their moments, their couplings and the gap may be false, and a form with shorter bonds may be more stable.", "The gap in r²SCAN+U+rVV10 may be too narrow, but a U on Mo or W can also open a gap in a crystal that is really a metal."]}, "run_times": {"this_property": ["r²SCAN+U+rVV10 single point (8 atoms, 128 k-points, spin-polarised): 23 s on 4 vCPUs (AMD EPYC).", "r²SCAN+U+rVV10 single point, 21 runs (spin-polarised): from 14 s (8 atoms, 128 k-points) to 74 s (32 atoms, 32 k-points) on 16 vCPUs (AMD EPYC), summing to 12 min.", "PBEsol+U single point (8 atoms, 4×4×4 k-mesh, spin-polarised): 8 s on 4 vCPUs (AMD EPYC).", "PBEsol+U relaxation (8 atoms, 4×4×4 k-mesh, spin-polarised, 7 steps): 18 s on 4 vCPUs (AMD EPYC).", "PBEsol+U relaxation (8 atoms, 6×6×6 k-mesh, spin-polarised, 2 steps): 8 s on 16 vCPUs (AMD EPYC).", "PBEsol+U single point with band energies, 4 runs (8 atoms, 6×6×6 k-mesh, spin-polarised): from 22 s (bands at 7 k-points) to 28 s (bands at 31 k-points) on 4 vCPUs (AMD EPYC), summing to 1.8 min.", "PBEsol+U DFPT permittivity and Born charges with their ground state (8 atoms, 4×4×4 k-mesh, further k-points of its own for the field's response, spin-polarised): 19 s on 16 vCPUs (AMD EPYC).", "phonopy, phonon spectrum and thermal properties from given force constants (8 atoms): 2 s on 4 vCPUs (AMD EPYC).", "phonopy, phonon density of states from given force constants (8 atoms): 1 s on 4 vCPUs (AMD EPYC).", "phonopy, phonon dispersion from given force constants (8 atoms): 2 s on 4 vCPUs (AMD EPYC).", "Together these used 3.5 vCPU-hours."]}}